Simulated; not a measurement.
{"property": "migration barrier of a dopant or an impurity", "host": "Y3Al5O12", "host_structure": "garnet", "guest": "K", "defect": "interstitial K", "charge": 1, "unpaired_electrons": 0, "choice_of_charge": "Only this charge was tried. It needn't be the stable one at a given Fermi level.", "definition": "The highest point of the lowest path that was found on which the guest can travel without end in at least one direction, counted from the defect's lowest form (a form is a relaxed local minimum), at a fixed charge and spin. As for diffusion in equilibrium, the path needn't pass through that form, though a guest that starts there has to get out of it first. The guest may take a host atom's site while that atom stays beside it (within 3.3 Å for the lowest form, unless the path has a lower one, and about 4.7 Å on the way, or 0.3 Å more in the larger cell). It leaves out the energy to form the defect, and any trapping at others.", "method": "Plane-wave PAW DFT in our DFT code, on the host's r²SCAN lattice, with the supercell fixed and all atoms free. Forms were relaxed from many starts and joined by climbing-image elastic bands, in r²SCAN at 420 eV, in 80 sites with one mean-value k-point. The search then went on from its low forms and hops in 320 sites with the Γ point. In all it took 139 relaxations and 105 bands in r²SCAN. r²SCAN's barrier is from single points on the deciding structures, at 520 eV with one mean-value k-point. HSE06's adds to each of those the change from r²SCAN to HSE06 in the 80-site cell, where both relaxed the forms and the bands. HSE06 had no search of its own. The barrier has no spin polarisation. Single points at 420 eV, with the searches' k-points, then tested the lowest form and the highest saddle against r²SCAN's triplet and, if that lay under 2.5 eV above, against a start with opposite spins. Warnings about magnetism can come from those. A charged cell has a uniform background, and no correction, which would nearly cancel in a barrier. There is no zero-point, thermal, spin–orbit or added dispersion term.", "known_errors": "Against measured barriers of interstitials, r²SCAN missed 13 in covalent semiconductors, mostly silicon, by 0.11 eV on average (at worst 0.75 too low); 5 of H, Li and He in TiO₂, SnO₂ and In₂O₃ by 0.42 eV on average (at worst 1.15 too low); and 10 loosely measured ones, most in nitrides, by 0.43 eV on average (at worst 1.15 too low). HSE06 did about as well. None was of a halogen or in HfO₂, ZrO₂ or Al₂O₃, and a measured barrier can include trapping or be along a harder direction. The search can miss a lower form or path. A second one, with other random starts and twice the effort, moved 3 of 97 barriers by over 0.1 eV. VASP, on the same structures, came within 0.02 eV of 18 r²SCAN barriers of closed-shell defects in hosts with a gap, on average, and 0.11 at worst.", "doubts": ["Some of these results are doubtful; see the notes after them."], "migration_barrier_eV": {"r2SCAN": 1.12, "HSE06": 1.15}, "r2SCAN_barrier_is_for_travel": "in all three dimensions", "directions": {"about": "These are r²SCAN's as relaxed, and those by extent count from form A. Directions and planes are in the conventional cell, and stand for their equivalents, which together may span more dimensions than one path does. All but the lowest had a lighter search, and so are upper bounds.", "r2SCAN_barriers_by_extent_of_travel_eV": {"in all three dimensions": 1.12}}, "path": {"about": "Structures and energies here are r²SCAN's as relaxed, before the final single points, and energies count from form A. A letter stands for all of a form's copies by symmetry, and a hop may be taken either way. Up to five of the lowest forms are listed, with those on the path. Other atoms than those named may lie well off their sites.", "forms": {"A": {"r2SCAN_energy_eV": 0.0, "is": "K between the sites, with a displaced Al atom 2.6 Å from it. Nearest to the guest are 5 O at 2.16 to 2.55 Å and 2 Al at 2.60 to 2.62 Å."}, "B": {"r2SCAN_energy_eV": 0.09, "is": "K between the sites. Nearest to the guest are 2 O at 2.20 Å, 2 O at 2.44 Å, 1 Y at 2.48 Å and 2 O at 2.65 to 2.66 Å."}, "C": {"r2SCAN_energy_eV": 0.51, "is": "K between the sites, with a displaced Al atom 2.6 Å from it. Nearest to the guest are 6 O at 2.18 to 2.64 Å and 3 Al at 2.59 to 2.69 Å."}, "D": {"r2SCAN_energy_eV": 0.61, "is": "K 0.7 Å from a site of Al, with a displaced Al atom 2.6 Å from it. Nearest to the guest are 5 O at 2.25 to 2.53 Å and 1 Al at 2.64 Å."}, "E": {"r2SCAN_energy_eV": 0.65, "is": "K 0.8 Å from a site of Al, with a displaced Al atom 2.5 Å from it. Nearest to the guest are 6 O at 2.24 to 2.80 Å and 1 Al at 2.55 Å."}}, "hops": [{"hop": 1, "between": ["B", "A"], "largest_moves": "K by 2.3 Å, Al by 1.4 Å and Y by 1.0 Å", "r2SCAN_energies_along_it_eV": [0.09, 0.3, 0.7, 1.12, 0.77, 0.51, 0.32, 0.19, 0.02, 0.0], "is_the_highest": true}, {"hop": 2, "between": ["B", "A"], "largest_moves": "K by 1.7 Å, Al by 1.3 Å and O by 1.2 Å", "r2SCAN_energies_along_it_eV": [0.09, 0.32, 0.67, 0.73, 0.9, 1.1, 0.89, 0.52, 0.54, 0.19, 0.0]}], "a_sequence_of_hops_that_repeats": [1, 2, 1, 2], "at_the_highest_saddle": "Nearest to the guest are 6 O at 2.24 to 2.75 Å, 1 Y at 2.61 Å and 1 Al at 2.74 Å."}, "r2SCAN_as_relaxed_by_sites_in_the_supercell_eV": {"80": 1.07, "320": 1.12, "80, for the larger cell's form and saddle": 1.07}, "structures": {"about": "The cells are the host's r²SCAN ones. The atoms are those within 4.5 Å of the guest, in Å from it, as r²SCAN relaxed them. The saddle needn't lie beside the lowest form.", "space_group": "Ia-3d (230)", "conventional_cell_ang": [[12.009, 0.0, 0.0], [0.0, 12.009, 0.0], [0.0, 0.0, 12.009]], "supercell_ang": [[12.009, 12.009, 0.0], [12.009, -12.009, 0.0], [-12.009, 0.0, -12.009]], "lowest_form": ["K 0.00 0.00 0.00", "O -0.32 2.10 -0.38", "O 1.97 -0.97 0.66", "O -0.23 -0.97 2.10", "O -2.10 -0.77 -0.77", "O 0.14 0.00 -2.55", "Al 1.39 -0.22 2.18", "Al -0.97 -1.31 -2.06", "O 0.22 -2.42 -1.32", "Al 0.51 1.99 -2.04", "O 2.27 1.16 -1.51", "O 1.28 1.48 2.33", "Al -2.60 -1.29 1.04", "Y 0.63 -2.82 1.12", "Y 2.09 -1.24 -2.00", "Y -2.49 1.97 -0.48", "O -2.90 0.53 1.38", "Y 0.56 3.30 1.10", "O -1.80 -2.98 0.73", "O -1.27 2.52 -2.52", "O -1.89 3.06 1.51", "Al -2.39 1.76 2.57", "Al 3.53 1.76 -0.41", "Al 3.70 -1.32 1.00", "O -1.18 1.20 3.73", "O 1.03 3.69 -1.50", "O 2.99 -0.63 2.98", "O 4.17 0.57 0.77", "O -2.11 -1.88 -3.22", "O 2.98 3.03 0.70", "O -2.79 -1.81 2.84", "O 3.98 -1.85 -0.76", "Y -0.93 -1.30 4.16", "O -3.65 1.19 -2.32"], "highest_saddle": ["K 0.00 0.00 0.00", "O -0.17 -0.67 -2.13", "O -0.91 1.69 1.26", "O 1.57 1.71 -0.30", "O 1.17 0.14 2.23", "Y -0.64 -1.42 2.10", "O 1.18 -2.21 0.92", "Al 1.17 0.53 -2.42", "O -2.24 -1.56 0.39", "Al 0.89 2.13 1.63", "O -2.54 0.77 -1.04", "Al -2.16 -1.00 -1.66", "Al -2.15 2.11 0.08", "Al 2.36 -1.02 1.58", "Y 0.93 -2.55 -1.58", "O 2.27 -0.77 -2.14", "O 0.15 1.89 -2.74", "O 3.49 -0.44 0.36", "O -1.56 -2.79 -1.85", "O -1.55 3.28 -1.07", "O -2.47 -0.40 2.83", "Y 0.89 3.52 -1.39", "Al -3.53 -0.98 1.52", "O -2.06 -0.29 -3.39", "O 0.56 3.87 0.98", "O 0.31 2.38 3.41", "O -0.90 -3.56 1.99", "Y -2.16 2.05 -2.97", "O 2.66 2.60 1.97", "Y -2.12 2.02 3.09", "Y 3.83 1.99 0.07", "Al 3.95 -1.05 -1.45", "O 0.28 -4.38 -0.25", "Al -0.64 -1.01 -4.23", "Al 0.92 -4.07 1.53", "O -0.33 -1.41 4.21", "O -3.38 2.63 1.21", "O 3.31 -2.83 -1.08"]}, "notes_on_the_results": {"doubts": ["1 of the search's elastic bands or relaxations gave no result, which could hide a lower path."]}, "warnings_in_any_run_including_those_set_aside": {"cutoff_below_recommended": "The cutoff of 420 eV is below the recommended 500 eV.", "changed_orbitals": "An atom's p, d or f electrons moved to other orbitals or atoms between two SCF runs.", "neb_end_point": "The last end point is at least 0.042 eV higher than another geometry on the same side of the energy maximum, so the barrier from this end point is underestimated.", "lost_moment": "An atom or the cell lost its initial magnetic moment."}, "run_times": ["a first look at one charge, with several r²SCAN relaxations side by side, in our DFT code (81 atoms): 93 s on 16 vCPUs (AMD EPYC).", "a stretch of the search, which is many r²SCAN relaxations and elastic bands, in our DFT code, 3 runs (81 to 321 atoms): 674 to 6,250 s each on 16 vCPUs (AMD EPYC).", "r²SCAN single point, in our DFT code, 2 runs (81 atoms): 17 to 22 s each on 16 vCPUs (AMD EPYC).", "r²SCAN single point, at the higher cutoff and on the finer mesh, in our DFT code, 6 runs (321 atoms): 81 to 106 s each on 16 vCPUs (AMD EPYC).", "relaxations in r²SCAN and then in HSE06, in our DFT code, 2 runs (81 atoms): 54 to 80 s each on 16 vCPUs (AMD EPYC).", "elastic bands in r²SCAN and then in HSE06, with their ends' relaxations, in our DFT code, 4 runs (81 atoms): 246 to 341 s each on 16 vCPUs (AMD EPYC).", "HSE06 single point, in our DFT code (81 atoms): 38 s on 16 vCPUs (AMD EPYC).", "r²SCAN single points that test a closed shell against spin-polarised states, in our DFT code, 3 runs (81 to 321 atoms): 36 to 223 s each on 16 vCPUs (AMD EPYC)."]}